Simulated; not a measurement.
{"formula": "RaCo3V2O8(OH)2", "space_group": "R-3m", "property": "relaxed structure and formation energy", "method": {"name": "r²SCAN+U (U = 2.3 eV on Co and 1 eV on V)", "program": "dft", "known_error": "On oxides and halides with a U in our tests, it missed measured formation enthalpies by 0.03 eV per atom and volumes by 1% on average."}, "notes": ["DFT took every step of the relaxation. No distortion of lower symmetry was looked for, except any that an order of spins or orbitals brings, so the crystal may be unstable against one.", "The values with spin–orbit coupling rest on a further run, with no atom moved and the spins started along c. All the others leave it out.", "The hull is built from a list of measured and predicted phases of these elements, in the same method. Most of those were relaxed by a learned potential and then loosely by DFT, which in a few left the potential's cell as it was.", "The energies of the metals with a U, and of O₂, F₂ and Cl₂, each have a shift that is fitted to measured formation enthalpies.", "A label such as O1 counts that element's sites, in the structure's order.", "The formation energy is relative to bcc Ra, Co's fitted energy, V's fitted energy, O₂'s fitted energy and H₂ molecules.", "Our list of phases has no other structure of this formula, so none was compared.", "Nearly all the compounds of Ra from which the hull is built are copies of like elements' compounds, so a missing competing phase is likelier than usual.", "Radium has no stable isotope, so this crystal is radioactive.", "In our tests on oxides, the gap in r²SCAN with a U missed measured ones by 0.5 eV on average, and was about as often too wide as too narrow.", "r²SCAN+U can choose the wrong magnetic order, or give one to a crystal that really has none."], "caution": "Some of these results are doubtful; see the notes after them.", "values": {"formation_energy_eV_per_atom": -2.014, "energy_above_hull_meV_per_atom": 0, "band_gap_eV": 2.59, "gap_is_direct": false, "least_direct_gap_eV": 2.75, "density_g_per_cm3": 5.13, "volume_Å3_per_atom": 12.0, "magnetic_order": "ferrimagnetic", "kind_of_order_is_decided_in_this_method": false, "net_moment_μB_per_formula_unit": 3.0, "formation_energy_with_spin_orbit_eV_per_atom": -2.013, "band_gap_with_spin_orbit_eV": 2.59, "dimensions_of_bonding": 3, "is_polar": false, "nearest_neighbours_Å": {"O–H": 0.99, "V–O": 1.67, "Co–O": 1.98, "Ra–O": 2.89}, "neighbours": {"Ra": "12 O (6 at 2.89 and 6 at 3.42 Å)", "Co": "6 O (2 at 1.98 and 4 at 2.15 Å) [CoO₆ octahedron]", "V": "4 O (1 at 1.67 and 3 at 1.74 Å) [VO₄ tetrahedron]", "O1": "1 H at 0.99 Å and 3 Co at 1.98 Å", "O2": "1 H at 1.64 Å (bonded to another atom), 1 V at 1.67 Å and 3 Ra at 3.42 Å", "O3": "1 V at 1.74 Å, 2 Co at 2.15 Å and 1 Ra at 2.89 Å", "H": "1 O at 0.99 Å, facing 1 O at 1.64 Å (O–H···O 180°)"}, "shortest_distances_of_other_pairs_Å": {"Co–Co": 2.96, "Co–V": 3.47, "V–V": 3.62, "Ra–V": 3.84, "Ra–Co": 3.94}, "lowest_mixture_of_other_formulas": [{"formula": "Co5V2O8(OH)4", "space_group": "C2/m", "share_of_atoms": 0.639, "formation_energy_eV_per_atom": -1.614, "structure_is_by_analogy": true}, {"formula": "RaCo2V2O8", "space_group": "I4_1/acd", "share_of_atoms": 0.181, "formation_energy_eV_per_atom": -2.299, "structure_is_by_analogy": true}, {"formula": "Ra3V2O8", "space_group": "R-3m", "share_of_atoms": 0.181, "formation_energy_eV_per_atom": -3.009, "structure_is_by_analogy": true}], "energy_above_that_mixture_meV_per_atom": -24}, "structure": {"cell": {"a": 5.927, "c": 21.297}, "sites": [["Ra", "3a", 0, 0, 0], ["Co", "9d", 0.5, 0, 0.5], ["V", "6c", 0, 0, 0.415], ["O", "6c", 0, 0, 0.213], ["O", "6c", 0, 0, 0.3366], ["O", "18h", 0.1612, 0.8388, 0.5595], ["H", "6c", 0, 0, 0.2594]], "relaxed_in": "r²SCAN+U (U = 2.3 eV on Co and 1 eV on V)", "before_relaxation": {"source": "a guess, made by putting other elements into another crystal's structure, with its cell estimated from like compounds, by learned potentials and a fit to DFT's volumes", "space_group": "R-3m", "cell": {"a": 5.874, "c": 21.199}, "sites": [["Ra", "3a", 0, 0, 0], ["Co", "9d", 0.5, 0, 0.5], ["V", "6c", 0, 0, 0.4134], ["O", "6c", 0, 0, 0.2105], ["O", "6c", 0, 0, 0.3325], ["O", "18h", 0.1633, 0.8367, 0.5604], ["H", "6c", 0, 0, 0.2587]]}}, "notes_on_the_results": {"notes": ["Through its 12 O, Ra shares edges with 6 Ra, 6 Co and 6 V. Through its 6 O, Co shares edges with 2 Ra and 4 Co, and corners with 4 V. Through its 4 O, V shares edges with 3 Ra, and corners with 6 Co.", "The magnetic order is undecided, since most of the net moment is that of Co spins, alone or in chains or layers, on which the other spins' couplings largely cancel, and no order was obtained that differs only in that these alternate.", "Occupations of the d shells' natural orbitals, out of 1 for each spin, with U = 2.3 eV on Co and 1 eV on V: Co, majority 1.00 × 3, 0.99 × 2 and minority 0.99 × 2, 0.14, 0.10, 0.05; V, majority 0.36, 0.35, 0.34, 0.30, 0.29 and minority 0.36, 0.35, 0.34, 0.29, 0.27.", "The electrons with a U may settle in several states, and this is the lowest that a search found in this cell. The orbitals with a U have less symmetry than the starting structure, and the atoms were free to follow.", "The band gap runs from the top of the valence bands at the zone-boundary point k = (0, 0, 1.5) in the majority spin to the bottom of the conduction bands at Γ in the other. The least direct gap within one spin lies at Γ. Here k is in the reciprocal axes of the conventional cell."]}, "run_times": {"relaxation_and_ground_state": ["r²SCAN+U single point, 10 runs: from 10 s (18 atoms, 50 k-points, light settings) to 2.0 min (18 atoms, 50 k-points, spin-polarised) on 4 vCPUs (Intel Xeon), summing to 8.4 min.", "r²SCAN+U single point, 6 runs (spin-polarised): from 31 s (18 atoms, 200 k-points) to 15 min (36 atoms, 100 k-points) on 16 vCPUs (Intel Xeon), summing to 25 min.", "r²SCAN+U search for the lowest filling of the orbitals, 3 runs (18 atoms, spin-polarised, light settings): from 4.4 min to 16 min (both of those: 16 k-points) on 4 vCPUs (Intel Xeon), summing to 25 min.", "r²SCAN+U relaxation, 2 runs (18 atoms, 50 k-points, spin-polarised, 8 steps): 66 to 93 s each on 16 vCPUs (Intel Xeon).", "r²SCAN+U relaxation (18 atoms, 200 k-points, spin-polarised, 6 steps): 8.0 min on 32 vCPUs (Intel Xeon).", "r²SCAN+U relaxation, with its SCF unconverged (18 atoms, 200 k-points, spin-polarised): 5.3 min on 16 vCPUs (Intel Xeon).", "r²SCAN+U single point with band energies, 2 runs (18 atoms, 200 k-points, spin-polarised): 53 s (bands at 21 k-points) and 81 s (bands at 106 k-points) on 16 vCPUs (Intel Xeon).", "r²SCAN+U single point with band energies (18 atoms, 30 k-points, bands at 14 k-points, spin-polarised): 80 s on 4 vCPUs (Intel Xeon).", "r²SCAN+U+SOC single point with band energies (18 atoms, 30 k-points, bands at 14 k-points): 1.8 min on 16 vCPUs (Intel Xeon).", "Together these used 16 vCPU-hours."]}}